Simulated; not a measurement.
{"formula": "K2PuSnTe4", "space_group": "P2/m", "property": "magnetic ground state among collinear orders", "method": {"name": "r²SCAN+rVV10", "program": "dft", "known_error": "On compounds of Ce, Yb and the actinides in our tests, it told rightly whether a magnet has a net moment or is an antiferromagnet in 29 of 41, and gave moments to 30 of 43 that have no magnetic order."}, "notes": ["The moments are spins alone, and a site's is that within a sphere whose radius is about 0.4 of its atom's shortest bond.", "A label such as Te1 counts that element's sites, in the structure's order.", "The values with spin–orbit coupling rest on a further run, with no atom moved and the spins started along c. All the others leave it out. A small change in an actinide's spin doesn't show that the coupling matters little.", "A partly filled 5f shell has several states in r²SCAN, and a calculation can end in one that is up to 0.1 eV per atom above the lowest, with another gap and another ranking of the magnetic orders. In our tests, r²SCAN's volumes for metals with moments on plutonium ran from 6% too small to 10% too large.", "The moments on plutonium are the spins alone, without the orbital moment, which opposes the spin and is usually as large or larger. The real moments on plutonium, and their order, may be quite different, and in many such metals they vanish. With five 5f electrons plutonium's real moment is about 1 μB at most, and with six it is zero, so a larger spin here doesn't mean a larger real moment.", "DFT can miss strong correlation in the 5f bands of plutonium, so the real states at the Fermi level may be quite different.", "r²SCAN+rVV10 can give a metal moments that are too large, or that the real one lacks, and can choose the wrong order."], "caution": "Some of these results are doubtful; see the notes after them.", "structure": {"cell": {"a": 7.884, "b": 4.505, "c": 8.471, "beta": 107.65}, "sites": [["K", "1a", 0, 0, 0], ["K", "1e", 0.5, 0.5, 0], ["Pu", "1f", 0, 0.5, 0.5], ["Sn", "1g", 0.5, 0, 0.5], ["Te", "2m", 0.239, 0, 0.7109], ["Te", "2n", 0.2642, 0.5, 0.2914]], "relaxed_in": "r²SCAN+rVV10", "starting_structure": "a calculated one from the Alexandria database"}, "values": {"magnetic_order": "antiferromagnetic", "kind_of_order_is_decided_in_this_method": false, "net_moment_μB_per_formula_unit": 0.0, "site_moments_μB": {"Pu": [4.9, -4.9], "Te1": [0.08, -0.08], "Te2": [0.05, -0.05]}, "with_spin_orbit": {"sizes_of_spin_moments_μB": {"Pu": 4.55}}, "without_it_on_the_same_k_points": {"sizes_of_spin_moments_μB": {"Pu": 4.9}}, "list_of_orders": [{"order": "the ground state's order (spins opposed in none of the Pu–Pu pairs at 4.49 Å, all at 7.92 Å and none at 8.46 Å)", "energy_meV_per_magnetic_atom": -23}, {"order": "spins opposed in all of the Pu–Pu pairs at 4.49 Å, none at 7.92 Å and none at 8.46 Å", "energy_meV_per_magnetic_atom": -18.1}, {"order": "spins opposed in none of the Pu–Pu pairs at 4.49 Å, all at 7.92 Å and all at 8.46 Å", "energy_meV_per_magnetic_atom": -0.8}, {"order": "parallel spins", "energy_meV_per_magnetic_atom": 0}]}, "ground_state": {"method": "r²SCAN+rVV10", "program": "dft", "energy_above_hull_meV_per_atom": 41}, "notes_on_the_results": {"notes": ["By their coarse meshes of k-points, the list's energies can be several meV off.", "The magnetic order is undecided, since the lowest states are too close to rank with confidence. One of them has a net moment of 4.5 μB per formula unit, and the values are for another. Spins are parallel out to 4.50 Å, and opposed in all of the Pu–Pu pairs at 7.88 Å and in none at 8.47 Å. The spins form alternating (100) layers, 7.5 Å apart.", "This is the lowest state found from eight collinear starts. The list's distances and energies, per Pu, are from rougher runs with fewer k-points, on the structure relaxed from parallel spins. With the two compared states relaxed and with the full k-points, this state lies 2.0 meV per Pu below parallel spins. The list leaves out further states, from +0.2 up.", "The list's differences are far larger than the final runs', so its states probably have other fillings of the orbitals, and those differences aren't couplings of the spins.", "Spin–orbit coupling takes the ground state's density of states at the Fermi level from 0.60 to 0.41 per eV per atom. So large a change may come from a sharp peak, and is then unreliable."]}}